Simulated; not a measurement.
{"formula": "C20H20Br4O8", "space_group": "P-1", "property": "band gap", "method": {"name": "HSE06, without phonons or spin–orbit coupling, but for the values that name the coupling", "program": "dft", "known_error": ""}, "notes": ["Coordinates of k are in the reciprocal axes of the conventional cell."], "structure": {"cell": {"a": 6.841, "b": 7.637, "c": 11.868, "alpha": 100.77, "beta": 96.62, "gamma": 106.76}, "sites": [["C", "2i", 0.0179, 0.1215, 0.1969], ["C", "2i", 0.0993, 0.2595, 0.5086], ["C", "2i", 0.1055, 0.2261, 0.8871], ["C", "2i", 0.1494, 0.6361, 0.1601], ["C", "2i", 0.1441, 0.0452, 0.8824], ["C", "2i", 0.1681, 0.2725, 0.3935], ["C", "2i", 0.3165, 0.0243, 0.9432], ["C", "2i", 0.3522, 0.8445, 0.9232], ["C", "2i", 0.3702, 0.6914, 0.2185], ["C", "2i", 0.4737, 0.1787, 0.0249], ["H", "2i", 0.0645, 0.7552, 0.4967], ["H", "2i", 0.0433, 0.5562, 0.2076], ["H", "2i", 0.133, 0.5503, 0.0727], ["H", "2i", 0.1376, 0.1506, 0.545], ["H", "2i", 0.1629, 0.4024, 0.3697], ["H", "2i", 0.237, 0.7243, 0.8638], ["H", "2i", 0.3234, 0.2611, 0.3929], ["H", "2i", 0.4151, 0.5675, 0.224], ["H", "2i", 0.476, 0.7822, 0.1766], ["H", "2i", 0.4521, 0.315, 0.0428], ["O", "2i", 0.0195, 0.114, 0.3087], ["O", "2i", 0.0968, 0.8034, 0.1513], ["O", "2i", 0.1311, 0.2483, 0.1644], ["O", "2i", 0.2336, 0.3816, 0.9181], ["Br", "2i", 0.247, 0.4958, 0.6231], ["Br", "2i", 0.4131, 0.8353, 0.3799]], "relaxed_in": "r²SCAN+rVV10", "starting_structure": "a measured one from the Crystallography Open Database"}, "values": {"band_gap_eV": 2.25, "gap_type": "direct", "valence_top_at": "zone-boundary point k = (0, 0.5, −0.5)", "conduction_bottom_at": "zone-boundary point k = (0, 0.5, −0.5)", "least_direct_gap_eV": 2.25, "band_gap_with_spin_orbit_eV": 2.25}, "ground_state": {"method": "r²SCAN+rVV10", "program": "dft", "energy_above_hull_meV_per_atom": 264, "band_gap_eV": 1.67, "magnetic_order": "none"}, "notes_on_the_results": {"notes": ["Spin–orbit coupling doesn't change the gap in r²SCAN on this structure, and so is taken not to change HSE06's.", "The remaining notes are on the crystal's structure and ground state.", "Its volume ends 5% smaller than in the measured structure from which it began. The calculation leaves out thermal and zero-point expansion."]}, "run_times": {"this_property": ["HSE06 single point with band energies (52 atoms, 18 k-points, bands at 6 k-points): 37 s on 32 vCPUs (Intel Xeon).", "r²SCAN single point, 2 runs (52 atoms): 11 s (18 k-points) and 27 s (84 k-points) on 16 vCPUs (Intel Xeon).", "r²SCAN single point with band energies, 2 runs (52 atoms, 18 k-points): 14 s (bands at 15 k-points) and 17 s (bands at 81 k-points) on 16 vCPUs.", "r²SCAN+SOC single point with band energies (52 atoms, 18 k-points, with a search for the band edges over many further k-points): 19 s on 16 vCPUs (AMD EPYC).", "Together these used 43 vCPU-minutes.", "Of these, the runs added for a study of the band edges with spin–orbit coupling (methods run: r²SCAN, r²SCAN+SOC) used 23 vCPU-minutes.", "A calculation may also rest on runs that weren't added for it."]}}